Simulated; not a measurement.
{"formula": "C8H8Cl2CuNO2", "space_group": "P-1", "property": "refractive index and optical absorption", "method": {"name": "r²SCAN+rVV10 by independent particles, moved to HSE06's gap, without excitons, local fields, phonons or spin–orbit coupling", "program": "dft", "known_error": "In our tests on three crystals of molecules or rare-gas atoms the refractive index was 6 to 9% too high, partly because their relaxed cells are denser than the measured ones."}, "notes": ["Local fields, which are strong in a molecule or a molecular ion, would lower the index most along its bonds, and can halve the birefringence, though they hardly changed a carbonate's.", "The onsets rest on HSE06's gap, which is too narrow in such crystals, and leave out excitons, which lower a real edge and so take back much of that error, or reverse it. In our two tests, that gap lay 0.3 and 0.4 eV above the measured edge of absorption.", "The remaining notes are on the crystal's structure and ground state.", "r²SCAN binds monovalent Cu in halides too weakly against divalent Cu and the metal, by 0.3 to 0.5 eV for each Cu atom in our tests against measurement. So it makes the real CuCl, CuBr and CuI unstable, and halides with less Cu too stable.", "r²SCAN+rVV10 puts Cu's and Ag's filled d levels too high, so such a compound's gap is typically 0.6 to 1.1 eV too narrow, and can close."], "values": {"refractive_index_at_long_wavelengths": 1.86, "electronic_permittivity": 3.47, "refractive_index_at_589_nm": 1.95, "refractive_index_at_589_nm_by_polarisation": {"at 31° from c": 1.79, "at 29° from b": 1.87, "at 50° from a": 2.18}, "birefringence_at_long_wavelengths": 0.312, "birefringence_at_589_nm": 0.385, "abbe_number": 9.6, "onset_of_direct_absorption_at_1_per_μm_eV": 3.0, "onset_above_band_gap_eV": 0.26, "onset_of_direct_absorption_at_10_per_μm_eV": 3.18, "direct_absorption_at_589_nm_per_μm": 0, "efficiency_of_an_ideal_solar_cell_0.5_μm_thick_by_direct_absorption_percent": 5.9}, "structure": {"cell": {"a": 7.13, "b": 8.536, "c": 8.523, "alpha": 75.99, "beta": 78.73, "gamma": 71.89}, "sites": [["N", "2i", 0.1435, -0.0013, 0.3111], ["H", "2i", 0.0142, 0.0531, 0.8392], ["H", "2i", 0.104, 0.3602, 0.4139], ["H", "2i", 0.1463, 0.4135, 0.717], ["H", "2i", 0.215, 0.7536, 0.9069], ["H", "2i", 0.2221, 0.874, 0.3346], ["H", "2i", 0.2949, 0.0567, 0.4627], ["H", "2i", 0.3185, 0.4856, 0.9908], ["H", "2i", 0.4526, 0.9425, 0.9125], ["Cu", "2i", 0.4784, 0.4765, 0.6953], ["C", "2i", 0.0046, 0.0464, 0.2091], ["C", "2i", 0.0719, 0.2736, 0.3559], ["C", "2i", 0.072, 0.6701, 0.7515], ["C", "2i", 0.104, 0.7887, 0.825], ["C", "2i", 0.1792, 0.1074, 0.3841], ["C", "2i", 0.1841, 0.4936, 0.78], ["C", "2i", 0.303, 0.417, 0.9042], ["C", "2i", 0.3762, 0.2333, 0.9489], ["O", "2i", 0.3397, 0.135, 0.8814], ["O", "2i", 0.4862, 0.1838, 0.0689], ["Cl", "2i", 0.2149, 0.6365, 0.2394], ["Cl", "2i", 0.4925, 0.7122, 0.504]], "relaxed_in": "r²SCAN+rVV10", "starting_structure": "a measured one from the Crystallography Open Database"}, "ground_state": {"method": "r²SCAN+rVV10", "program": "dft", "energy_above_hull_meV_per_atom": 181, "magnetic_order": "none"}, "notes_on_the_results": {"notes": ["Every transition is moved up by 1.16 eV, which makes the least direct gap 2.76 eV, as in HSE06. That is also its band gap, to within 0.02 eV.", "The transition across r²SCAN+rVV10's least direct gap, at Γ, is forbidden or nearly so: its Kane energy 2|p|²/m is under 0.01 eV. No transition at that point up to 3.0 eV higher has a mean Kane energy of 1 eV.", "Some polarisation reaches 1 per μm at 2.77 eV, and at 3.13 eV all of them do, a spread of 0.36 eV. The first polarisation lies at 56° from b and the last at 38° from c, 85° apart. In between, the strongest absorption falls back to 1.7 per μm, at 2.98 eV.", "Up to 10 eV, the mean ε₂, smoothed by 0.1 eV, has peaks of 2.3 at 3.4 eV, 3.0 at 5.2 eV and 2.3 at 6.6 eV.", "Sunlight (AM1.5G) offers 3.6 mA/cm² above the band gap of 2.74 eV, of which a film 500 nm thick on a mirror, with no reflection at its front, absorbs 2.6. With only the radiative loss of a perfect absorber with that gap, a film's efficiency would be 5.9%."]}, "run_times": {"this_property": ["HSE06 single point with band energies (44 atoms, 24 k-points, bands at 4 k-points): 32 s on 32 vCPUs (Intel Xeon).", "r²SCAN+rVV10 single point with independent-particle optics (44 atoms, 36 k-points, 202 bands, k·p interpolation between the k-points): 57 s on 16 vCPUs (Intel Xeon).", "r²SCAN+rVV10 single point with independent-particle optics (44 atoms, 36 k-points, 1 k-point for the optics, 59 empty bands): 54 s on 16 vCPUs (Intel Xeon).", "Together these used 47 vCPU-minutes."]}}